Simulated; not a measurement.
{"formula": "Ag(AsF6)F", "space_group": "Pnma", "property": "phonon spectrum", "method": {"name": "harmonic phonons by finite displacements in r²SCAN", "program": "Our DFT code for the forces and phonopy 4.13 for the interpolation, with our own scripts for the force constants and sums", "known_error": "In our tests of r²SCAN, 11 of 136 crystals with a measured structure had an imaginary mode, and in 7 crystals whose lowest mode was at 20i to 73i cm⁻¹, VASP's lay within 9 cm⁻¹ of it."}, "notes": ["The LO–TO splitting is from Born charges and ε∞ found by perturbation theory in our DFT code with PBEsol+U, on the crystal as relaxed in PBEsol+U, with a U of 5 eV on Ag, so the longitudinal modes and the highest frequency are less sure than the rest.", "The optical frequencies at Γ are without the shift of the longitudinal modes.", "The zone's boundary is listed only where a wave doubles the cell.", "A negative frequency is an imaginary one.", "Wavevectors q are in the reciprocal axes of the conventional cell.", "The remaining notes are on the crystal's structure and ground state.", "r²SCAN can choose the wrong magnetic order, or give one to a crystal that really has none."], "caution": "Some of these results are doubtful; see the notes after them.", "values": {"has_imaginary_modes": null, "highest_frequency_cm-1": 753, "optical_frequencies_at_gamma_cm-1": [-16, 12, 32, 36, 47, 49, 51, 52, 54, 62, 62, 63, 65, 67, 67, 68, 68, 71, 82, 93, 96, 98, 99, 103, 113, 122, 125, 126, 129, 130, 141, 154, 156, 166, 173, 180, 180, 208, 208, 228, 230, 236, 236, 237, 237, 241, 250, 251, 254, 262, 262, 312, 315, 344, 345, 353, 355, 356, 358, 358, 359, 362, 362, 370, 373, 373, 374, 376, 376, 378, 379, 386, 389, 392, 392, 395, 408, 453, 453, 523, 524, 525, 526, 528, 531, 549, 552, 557, 563, 633, 637, 640, 644, 645, 649, 652, 653, 662, 664, 673, 688, 732, 733, 740, 742], "highest_longitudinal_frequency_at_gamma_cm-1": 753, "frequencies_at_zone_boundary_cm-1": {"q = (0, 0, 1/2)": [-11, -11, 22, 22, 28, 28, 37, 37, 48, 48, 53, 53, 61, 61, 65, 65, 66, 66, 74, 74, 77, 77, 87, 87, 100, 100, 104, 104, 126, 126, 131, 131, 139, 139, 151, 151, 180, 180, 182, 182, 208, 208, 229, 229, 235, 235, 238, 238, 246, 246, 251, 251, 263, 263, 315, 315, 344, 344, 354, 354, 357, 357, 359, 359, 363, 363, 371, 371, 374, 374, 375, 375, 381, 381, 389, 389, 393, 393, 410, 410, 453, 453, 524, 524, 529, 529, 536, 536, 538, 538, 560, 560, 643, 643, 643, 643, 650, 650, 652, 652, 666, 666, 690, 690, 736, 736, 744, 744], "q = (1/2, 0, 0)": [8, 8, 26, 26, 35, 35, 44, 44, 49, 49, 51, 51, 55, 55, 57, 57, 72, 72, 78, 78, 79, 79, 97, 97, 100, 100, 107, 107, 121, 121, 143, 143, 148, 148, 151, 151, 158, 158, 165, 165, 228, 228, 235, 235, 239, 239, 246, 246, 251, 251, 262, 262, 262, 262, 265, 265, 344, 344, 353, 353, 356, 356, 359, 359, 364, 364, 372, 372, 374, 374, 376, 376, 380, 380, 388, 388, 392, 392, 398, 398, 508, 508, 511, 511, 525, 525, 530, 530, 550, 550, 559, 559, 635, 635, 640, 640, 649, 649, 658, 658, 660, 660, 674, 674, 735, 735, 742, 742], "q = (1/2, 0, 1/2)": [12, 12, 22, 22, 26, 26, 41, 41, 51, 51, 53, 53, 56, 56, 62, 62, 77, 77, 77, 77, 78, 78, 88, 88, 103, 103, 105, 105, 134, 134, 137, 137, 148, 148, 151, 151, 159, 159, 162, 162, 229, 229, 237, 237, 238, 238, 245, 245, 251, 251, 261, 261, 263, 263, 264, 264, 344, 344, 353, 353, 356, 356, 359, 359, 364, 364, 372, 372, 376, 376, 376, 376, 377, 377, 387, 387, 394, 394, 398, 398, 509, 509, 510, 510, 530, 530, 535, 535, 539, 539, 558, 558, 645, 645, 645, 645, 648, 648, 650, 650, 664, 664, 667, 667, 738, 738, 739, 739], "q = (0, 1/2, 0)": [26, 26, 30, 30, 33, 33, 43, 43, 48, 48, 51, 51, 57, 57, 63, 63, 69, 69, 79, 79, 84, 84, 101, 101, 106, 106, 114, 114, 119, 119, 121, 121, 137, 137, 138, 138, 172, 172, 185, 185, 208, 208, 233, 233, 235, 235, 236, 236, 238, 238, 257, 257, 260, 260, 312, 312, 348, 348, 348, 348, 357, 357, 358, 358, 366, 366, 368, 368, 376, 376, 377, 377, 386, 386, 393, 393, 394, 394, 398, 398, 453, 453, 524, 524, 533, 533, 533, 533, 546, 546, 550, 550, 643, 643, 650, 650, 651, 651, 661, 661, 664, 664, 686, 686, 735, 735, 736, 736], "q = (0, 1/2, 1/2)": [31, 31, 32, 32, 39, 39, 39, 39, 43, 43, 48, 48, 55, 55, 66, 66, 69, 69, 76, 76, 91, 91, 99, 99, 103, 103, 109, 109, 123, 123, 124, 124, 133, 133, 141, 141, 170, 170, 188, 188, 208, 208, 233, 233, 235, 235, 236, 236, 238, 238, 255, 255, 262, 262, 312, 312, 347, 347, 349, 349, 357, 357, 358, 358, 365, 365, 367, 367, 375, 375, 378, 378, 383, 383, 390, 390, 399, 399, 400, 400, 453, 453, 524, 524, 527, 527, 542, 542, 545, 545, 552, 552, 636, 636, 642, 642, 652, 652, 659, 659, 666, 666, 693, 693, 733, 733, 738, 738], "q = (1/2, 1/2, 1/2)": [31, 31, 31, 31, 39, 39, 39, 39, 53, 53, 53, 53, 65, 65, 65, 65, 75, 75, 75, 75, 94, 94, 94, 94, 103, 103, 103, 103, 124, 124, 124, 124, 152, 152, 152, 152, 161, 161, 161, 161, 234, 234, 234, 234, 236, 236, 236, 236, 258, 258, 258, 258, 263, 263, 263, 263, 348, 348, 348, 348, 358, 358, 358, 358, 364, 364, 364, 364, 375, 375, 375, 375, 384, 384, 384, 384, 399, 399, 399, 399, 509, 509, 509, 509, 530, 530, 530, 530, 552, 552, 552, 552, 639, 639, 639, 639, 651, 651, 651, 651, 670, 670, 670, 670, 738, 738, 738, 738], "q = (1/2, 1/2, 0)": [32, 32, 32, 32, 43, 43, 43, 43, 47, 47, 47, 47, 66, 66, 66, 66, 73, 73, 73, 73, 95, 95, 95, 95, 106, 106, 106, 106, 121, 121, 121, 121, 152, 152, 152, 152, 161, 161, 161, 161, 234, 234, 234, 234, 236, 236, 236, 236, 258, 258, 258, 258, 263, 263, 263, 263, 348, 348, 348, 348, 358, 358, 358, 358, 364, 364, 364, 364, 375, 375, 375, 375, 386, 386, 386, 386, 398, 398, 398, 398, 509, 509, 509, 509, 531, 531, 531, 531, 549, 549, 549, 549, 643, 643, 643, 643, 654, 654, 654, 654, 665, 665, 665, 665, 738, 738, 738, 738]}, "dispersion_cm-1": {"(ζ, 0, 0)": {"ζ = 0": [-16, 0, 0, 0, 12, 32, 36, 47, 49, 51, 52, 56, 62, 63, 63, 65, 67, "…", 700, 732, 733, 740, 753], "ζ = 1/4*": [-10, 5, 17, 17, 20, 34, 45, 48, 49, 49, 50, 50, 56, 59, 60, "…", 690, 734, 734, 740, 748], "ζ = 1/2": [8, 8, 26, 26, 35, 35, 44, 44, 49, 49, 51, 51, 55, 55, 57, 57, 72, 72, 78, 78, 79, 79, 97, 97, 100, 100, 107, 107, 121, 121, "…", 658, 658, 660, 660, 674, 674, 735, 735, 742, 742]}, "(0, ζ, 0)": {"ζ = 0": [-16, 0, 0, 0, 12, 32, 36, 47, 49, 51, 52, 54, 62, 63, 63, 65, 67, "…", 688, 732, 733, 740, 742], "ζ = 1/4*": [11, 13, 20, 31, 32, 33, 34, 42, 44, 50, 50, 57, 60, 61, 64, "…", 686, 733, 733, 738, 740], "ζ = 1/2": [26, 26, 30, 30, 33, 33, 43, 43, 48, 48, 51, 51, 57, 57, 63, 63, 69, 69, 79, 79, 84, 84, 101, 101, 106, 106, 114, 114, 119, 119, "…", 661, 661, 664, 664, 686, 686, 735, 735, 736, 736]}, "(0, 0, ζ)": {"ζ = 0": [-16, 0, 0, 0, 12, 32, 36, 47, 49, 51, 52, 54, 62, 63, 63, 65, 67, "…", 688, 688, 733, 740, 742, 745], "ζ = 1/8*": [-16, 7, 7, 11, 12, 31, 36, 44, 49, 50, 52, 56, 61, 62, 63, "…", 688, 733, 739, 743, 745], "ζ = 1/4*": [-16, 8, 13, 14, 24, 29, 36, 41, 48, 49, 53, 57, 60, 63, 63, "…", 689, 734, 738, 743, 745], "ζ = 1/2": [-11, -11, 22, 22, 28, 28, 37, 37, 48, 48, 53, 53, 61, 61, 65, 65, 66, 66, 74, 74, 77, 77, 87, 87, 100, 100, 104, 104, 126, 126, "…", 652, 652, 666, 666, 690, 690, 736, 736, 744, 744]}}, "density_of_states": {"bin_width_cm-1": 40, "percent_of_modes": [6, 13, 7, 8, 3, 7, 6, 1, 7, 14, 1, 1, 1, 9, 0, 1, 9, 1, 4], "percent_imaginary": 0.2}, "mean_frequency_cm-1": null, "zero_point_energy_meV_per_atom": null, "vibrational_entropy_J_per_K_mol_atoms": null, "isochoric_heat_capacity_J_per_K_mol_atoms": null}, "structure": {"cell": {"a": 7.645, "b": 7.052, "c": 9.775}, "sites": [["Ag", "4c", 0.1367, 0.25, 0.2425], ["As", "4c", 0.3053, 0.25, 0.5601], ["F", "4c", 0.0134, 0.25, 0.0164], ["F", "4c", 0.1035, 0.25, 0.6334], ["F", "4c", 0.3899, 0.25, 0.1839], ["F", "8d", 0.1215, 0.5747, 0.1718], ["F", "8d", 0.2397, 0.0771, 0.4412]], "relaxed_in": "r²SCAN", "starting_structure": "a measured one from the Crystallography Open Database"}, "ground_state": {"method": "r²SCAN", "program": "our DFT code", "energy_above_hull_meV_per_atom": 0, "magnetic_order": "antiferromagnetic"}, "notes_on_the_results": {"notes": ["The force constants are from frozen waves at 8 distinct wavevectors, on a superlattice that is at least 14 Å across. One more wave was calculated, where the interpolation was imaginary. One further wave was calculated apart, and the interpolation doesn't use it.", "It isn't settled whether any mode is imaginary. The lowest calculated mode is 16i cm⁻¹ at Γ. That mode's stiffness is within the calculation's noise of zero. It has 96% of its kinetic energy on F. F moves furthest.", "The sums over the modes don't count as values, since they need every mode to be real, which is in doubt. With every imaginary mode, which is 0.2% of all, taken as a real one of the same size, the sums over the zone give a mean frequency of 311 cm⁻¹, a zero-point energy of 57.8 meV per atom, and at 298 K an entropy of 26.5 and a heat capacity of 19.9 J/(K·mol of atoms). The lowest gap in the spectrum runs from 193 to 208 cm⁻¹.", "The forces are those of its calculated antiferromagnetic order at 0 K.", "The dispersion's lines are in the reciprocal axes of the conventional cell, and run from Γ up to the wave that doubles the primitive cell. A point with * is interpolated, which is least sure for the lowest branches, and can make a real mode imaginary. At ζ = 0 the longitudinal modes have their shift for that direction. Here the interpolation may well make the lowest modes too soft. Only the lowest and the highest modes are listed, and … stands for the rest.", "The remaining notes are on the crystal's structure and ground state.", "Without a U, the gap in r²SCAN of a compound with moments on an open d shell can be several times too narrow."]}, "run_times": {"this_property": ["Our DFT code, r²SCAN single point, 175 runs (spin-polarised): from 46 s (36 atoms, 48 k-points) to 4.0 min (108 atoms, 16 k-points) on 16 vCPUs (AMD EPYC), summing to 7.5 h.", "Our DFT code, r²SCAN single point, 17 runs (216 atoms, 18 k-points, spin-polarised): 8.6 to 12 min each on 32 vCPUs (AMD EPYC), summing to 2.8 h.", "Our DFT code, PBEsol+U single point, 2 runs (36 atoms, 24 k-points, spin-polarised): 41 to 54 s each on 4 vCPUs (AMD EPYC).", "Our DFT code, PBEsol+U search for the lowest filling of the orbitals (36 atoms, 4 k-points, spin-polarised, light settings): 30 s on 4 vCPUs (AMD EPYC).", "Our DFT code, PBEsol+U relaxation, 3 runs (36 atoms, spin-polarised): from 32 s (24 k-points, 5 steps) to 50 s (24 k-points, 8 steps) on 16 vCPUs (AMD EPYC), summing to 2.1 min.", "Our DFT code, PBEsol+U single point with band energies, 2 runs (36 atoms, 72 k-points, spin-polarised): 38 s (bands at 8 k-points) and 84 s (bands at 43 k-points) on 16 vCPUs (AMD EPYC).", "Our DFT code, PBEsol+U DFPT permittivity and Born charges with their ground state (36 atoms, 36 k-points, 96-point k-mesh for the field's response in a reduced basis, spin-polarised): 13 min on 16 vCPUs (AMD EPYC).", "phonopy, phonon spectrum and thermal properties from given force constants (36 atoms): 9 s on 4 vCPUs (AMD EPYC).", "phonopy, phonon density of states from given force constants (36 atoms): 2 s on 4 vCPUs (AMD EPYC).", "phonopy, phonon dispersion from given force constants (36 atoms): 2 s on 4 vCPUs (AMD EPYC).", "Together these used 215 vCPU-hours."]}}